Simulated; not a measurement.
{"title": "GeH₄(g) → GeH₃* + H*, at two bonded surface atoms (bare Ga and bare As) on GaAs(110)", "sort": "dissociative adsorption", "process": "epitaxy on GaAs from the vapour, or its doping, pretreatment or contamination", "equation": "GeH₄(g) → GeH₃* + H*", "surface": "GaAs(110): unreconstructed, and the face of cleavage rather than the usual one of growth. It is clean. The site is two bonded surface atoms (Ga and As), which are bare. In the equation, * marks a group on the surface.", "molecules": ["germane"], "series": [{"series": "dissociative adsorption, as the reaction changes (crystal: GaAs; face: (110); cover of the other sites: none; at two bonded surface atoms (bare Ga and bare As))", "what_changes": "the reaction", "here": "GeH₄(g) → GeH₃* + H*"}, {"series": "dissociative adsorption, as the face changes (reaction: GeH₄(g) → GeH₃* + H*; crystal: GaAs; cover of the other sites: none)", "what_changes": "the face", "here": "(110), at two bonded surface atoms (bare Ga and bare As)"}, {"series": "dissociative adsorption, as the crystal changes (reaction: GeH₄(g) → GeH₃* + H*; face: (110); cover of the other sites: none; site: two bonded surface atoms)", "what_changes": "the crystal", "here": "GaAs, at two bonded surface atoms (bare Ga and bare As)"}], "method": {"slab": "The slab has 5 atomic layers, and was built at the bulk's r²SCAN+rVV10 lattice constants. Its lowest layer is held, as is the underside's ending of H. The top's reconstruction and cover were chosen, and weren't tested against others. For this record DFT relaxed all but the 24 held atoms of the slab's 72 (Ga₃₀As₃₀H₁₂), in a periodic cell of 11.98 by 11.30 Å at 90° (1.35 nm²) that is 25 Å high.", "dft": "Plane-wave PAW DFT in our DFT code, with a cutoff of 510 eV (around which the plane waves fade out), a 2×2 mesh of k-points shifted from Γ by 0.5 and 0.5 of a step, Gaussian smearing of 0.02 eV and a dipole correction. Each gas is one molecule in a box, at the same cutoff. Structures were converged on r²SCAN+rVV10's own forces, to 0.03 eV/Å unless a doubt says otherwise, by our optimiser, in which a learned potential only chooses the next point. Each energy is then a single point with a search for lower electronic states, magnetic ones included. The values in HSE06-D3(BJ), rev-vdW-DF2, RPBE and ωB97M-V are such single points on r²SCAN+rVV10's structures, and not those methods' own minima or saddles. RPBE has no dispersion term, so can put a state that dispersion binds, as it does a large adsorbed molecule, far too high.", "search": "Paths were searched with the potential PET-MAD (PET-MAD-S 1.6, learned from r²SCAN without spin), with D3(BJ) added. From 2 choices of reacting atoms it relaxed 98 poses with the bonds half made, tried to climb from 9 of them to saddles, and drove the bonds from 10 other starts, and found 16 paths, repeats included. The choices were of these sorts: GeH₃ goes to the Ga atom and H to the As atom; GeH₃ goes to the As atom and H to the Ga atom. 3 of the lowest paths were then tried in DFT. The record gives one that runs downhill from the gas if there is one, and otherwise the lowest, preferring those without side reactions. Each saddle has a negative curvature in DFT, and was followed down on both sides. A lower path, or another reaction altogether, may exist. Any barrier between the gas and the path's start wasn't searched for in DFT.", "zero_point_terms": "They are harmonic, from the vibrations of 11 atoms at and around the reacting bonds, with all the others held. Each is for r²SCAN+rVV10's own states, and needn't suit a method whose value is between others.", "warnings": "The optimiser's points go through the program's interface for dynamics, which can warn of a trajectory's energy whenever the search jumps to an unrelated structure. A real change of electronic state at a given structure shows against its single point, and is then listed as a doubt."}, "known_errors": ["This sort of step missed our check against measurements. Against 3 measured activation energies of hydrides' and HCl's sticking on Si(001) and Ge(001), with zero-point terms added and the lowest of our mechanisms for each, r²SCAN+rVV10 was off by 0.33 eV on average (98% of their mean size), and too low in each. On the same structures the error was 0.26 eV (77%) in HSE06-D3(BJ), 0.21 eV (62%) in rev-vdW-DF2, 0.19 eV (57%) in RPBE. An apparent activation energy of sticking is only a rough measure of the saddle's energy from the gas.", "In 94 random steps of this kind, a second search with two to four times the tries found a path more than 0.1 eV lower, or one with no barrier, in 6, where barriers averaged 1.0 eV. Six slower ones hadn't ended, and neither search can find a mechanism that wasn't among its routes.", "On our structures, mostly of non-metals, VASP's single points repeated 133 of r²SCAN+rVV10's barriers to 0.008 eV on average (1% of their mean size), and 159 reaction energies to 0.012 eV (1%). A finer k-mesh moved such values by under 0.01 eV on average (under 1%), and by 0.17 eV at most.", "Energies are electronic ones, extrapolated to no smearing, with no zero-point, thermal or entropy terms and no spin–orbit coupling. They hold for this slab and coverage, and the slab's size wasn't varied for this case."], "reacting_bonds": {"site_and_mechanism": "GeH₃ goes to the Ga atom and H to the As atom", "bonds_to_form": ["Ge73–Ga5", "H74–As2"], "bonds_to_break": ["Ge73–H74"]}, "outcome": "One saddle was found on the path.", "values": [{"quantity": "barrier", "definition": "The energy of the saddle less that of the path's start.", "eV": {"r²SCAN+rVV10": 1.17, "HSE06-D3(BJ)": 1.19, "rev-vdW-DF2": 1.12, "RPBE": 1.19, "ωB97M-V": 1.47}, "agreement": "The slab's 4 methods with dispersion span 0.35 eV, or 30% of r²SCAN+rVV10's value.", "zero_point_term_to_add_eV": {"r²SCAN+rVV10": -0.08}}, {"quantity": "saddle's energy from the gas", "definition": "The energy of the saddle less that of the reactants apart. It's negative where the saddle lies below the gas's level.", "eV": {"r²SCAN+rVV10": 0.8, "HSE06-D3(BJ)": 0.71, "rev-vdW-DF2": 0.83, "RPBE": 1.32, "ωB97M-V": 1.08}, "agreement": "The slab's 4 methods with dispersion agree on the sign, and span 0.37 eV, or 46% of r²SCAN+rVV10's value. RPBE, without dispersion, has the same sign as r²SCAN+rVV10.", "zero_point_term_to_add_eV": {"r²SCAN+rVV10": -0.06}}, {"quantity": "reverse barrier", "definition": "The energy of the saddle less that of the path's end.", "eV": {"r²SCAN+rVV10": 0.85, "HSE06-D3(BJ)": 0.91, "rev-vdW-DF2": 0.8, "RPBE": 0.77, "ωB97M-V": 1.18}, "agreement": "The slab's 4 methods with dispersion span 0.38 eV, or 45% of r²SCAN+rVV10's value.", "zero_point_term_to_add_eV": {"r²SCAN+rVV10": -0.07}}, {"quantity": "largest rise", "definition": "Each method's own largest rise from one state to a later one, between the reactants and the products, among the states that it calculated. In r²SCAN+rVV10 it's from the path's start to the saddle.", "eV": {"r²SCAN+rVV10": 1.17, "HSE06-D3(BJ)": 1.19, "rev-vdW-DF2": 1.12, "RPBE": 1.32, "ωB97M-V": 1.47}, "agreement": "The slab's 4 methods with dispersion span 0.35 eV, or 30% of r²SCAN+rVV10's value.", "zero_point_term_to_add_eV": {"r²SCAN+rVV10": -0.08}}, {"quantity": "adsorption energy", "definition": "The energy of the path's start less that of the reactants apart. It's negative where the gas binds, before it reacts. Only places near the reacting sites were searched.", "eV": {"r²SCAN+rVV10": -0.37, "HSE06-D3(BJ)": -0.48, "rev-vdW-DF2": -0.29, "RPBE": 0.13, "ωB97M-V": -0.39}, "agreement": "The slab's 4 methods with dispersion agree on the sign, and span 0.19 eV, or 51% of r²SCAN+rVV10's value. RPBE, without dispersion, has the opposite sign to r²SCAN+rVV10.", "zero_point_term_to_add_eV": {"r²SCAN+rVV10": 0.03}}, {"quantity": "reaction energy", "definition": "The energy of the path's end less that of the reactants apart. It's negative where the step releases energy. The product is the minimum in which this path ends, and may not be the lowest.", "eV": {"r²SCAN+rVV10": -0.05, "HSE06-D3(BJ)": -0.2, "rev-vdW-DF2": 0.03, "RPBE": 0.54, "ωB97M-V": -0.1}, "agreement": "The slab's 4 methods with dispersion lie on both sides of zero, and span 0.23 eV. RPBE, without dispersion, has the opposite sign to r²SCAN+rVV10.", "zero_point_term_to_add_eV": {"r²SCAN+rVV10": 0.01}}, {"quantity": "reaction energy to the lowest product found", "definition": "The same equation's energy, to the lowest product of a separate search over sites and conformers, which a learned potential proposed and DFT relaxed. No path to that product was calculated. This case's series take this value. Its route or site, before it relaxed: GeH₃ goes to the As atom and H to the Ga atom. In it As2 is bonded to Ge73, Ga4, Ga14 and Ga5; Ga5 is bonded to H74, As3, As17 and As2; Ge73 is bonded to H75, H77, H76 and As2; H74 is bonded to Ga5.", "eV": {"r²SCAN+rVV10": -0.75, "HSE06-D3(BJ)": -0.91, "rev-vdW-DF2": -0.58, "RPBE": -0.02, "ωB97M-V": -0.8}, "agreement": "The slab's 4 methods with dispersion agree on the sign, and span 0.33 eV, or 44% of r²SCAN+rVV10's value."}], "rate_constants": {"about": "log₁₀ of rates in s⁻¹ over one saddle at one site, by harmonic transition-state theory. Each takes its method's energies, and r²SCAN+rVV10's quantum vibrations of the atoms that the zero-point terms cover, with those under 50 cm⁻¹ raised to that. The spread is that of the methods with dispersion. It isn't the whole error, since tunnelling, other paths, anharmonic motion and the other atoms' entropy are left out. None is given where a barrier is too low for the theory, or from a molecule that the method binds by under 3kT. They haven't been checked against measurements, and aren't rates of growth or etching.", "tables": [{"of": "From the gas over the saddle. It's for a free site and an ideal gas at 1 Torr, and holds while adsorbed molecules mostly desorb again. None is given where they would mostly fill the site.", "rates": [{"celsius": 400, "log10_per_second": {"r²SCAN+rVV10": -2.6, "HSE06-D3(BJ)": -1.9, "rev-vdW-DF2": -2.8, "RPBE": -6.5, "ωB97M-V": -4.7}, "spread_in_decades": 2.8}, {"celsius": 550, "log10_per_second": {"r²SCAN+rVV10": -1.4, "HSE06-D3(BJ)": -0.9, "rev-vdW-DF2": -1.6, "RPBE": -4.6, "ωB97M-V": -3.1}, "spread_in_decades": 2.2}, {"celsius": 700, "log10_per_second": {"r²SCAN+rVV10": -0.6, "HSE06-D3(BJ)": -0.1, "rev-vdW-DF2": -0.7, "RPBE": -3.2, "ωB97M-V": -2.0}, "spread_in_decades": 1.9}]}, {"of": "From the path's start over the saddle. The molecule can desorb instead, so this doesn't rank gases by how readily they react.", "rates": [{"celsius": 400, "log10_per_second": {"r²SCAN+rVV10": 4.3, "HSE06-D3(BJ)": 4.1, "rev-vdW-DF2": 4.7, "RPBE": null, "ωB97M-V": 2.1}, "spread_in_decades": 2.6}, {"celsius": 550, "log10_per_second": {"r²SCAN+rVV10": 5.8, "HSE06-D3(BJ)": 5.7, "rev-vdW-DF2": 6.1, "RPBE": null, "ωB97M-V": 4.0}, "spread_in_decades": 2.1}, {"celsius": 700, "log10_per_second": {"r²SCAN+rVV10": 6.9, "HSE06-D3(BJ)": 6.8, "rev-vdW-DF2": 7.1, "RPBE": null, "ωB97M-V": 5.3}, "spread_in_decades": 1.8}]}, {"of": "Backwards from the path's end over the saddle.", "rates": [{"celsius": 400, "log10_per_second": {"r²SCAN+rVV10": 6.9, "HSE06-D3(BJ)": 6.4, "rev-vdW-DF2": 7.3, "RPBE": 7.4, "ωB97M-V": 4.4}, "spread_in_decades": 2.9}, {"celsius": 550, "log10_per_second": {"r²SCAN+rVV10": 8.0, "HSE06-D3(BJ)": 7.6, "rev-vdW-DF2": 8.3, "RPBE": 8.4, "ωB97M-V": 6.0}, "spread_in_decades": 2.3}, {"celsius": 700, "log10_per_second": {"r²SCAN+rVV10": 8.8, "HSE06-D3(BJ)": 8.5, "rev-vdW-DF2": 9.0, "RPBE": 9.1, "ωB97M-V": 7.0}, "spread_in_decades": 2.0}]}]}, "states": {"about": "All of these are r²SCAN+rVV10's, unless a key names another method. An atom's number is its place in the cell, and a bonded neighbour is any atom within about 1.3 times the sum of the covalent radii, which at a saddle can be a mere contact. Energies count from the surface before the step, with any arriving gas far away. An imaginary wavenumber is from DFT's curvature along a direction that the optimiser's model gave, so its size is a lower limit. Stiff vibrations are the harmonic ones above 1300 cm⁻¹, of the atoms around the reacting bonds alone. A slab's gap and edges are those of the whole thin slab at its k-points, surface states and underside included, so they aren't the material's own. Those points omit Γ, so they can overstate even the slab's gap, and serve only to compare states. Where a molecule has no bound empty level, its LUMO is a state of its box. The dipole is the whole cell's, and is positive where its positive end is on top.", "in_order": [{"state": "the surface before the step", "is": "a minimum", "bonded_neighbours_Å": {"As2": "Ga5 2.42, Ga4 2.42, Ga14 2.47", "Ga5": "As17 2.41, As2 2.42, As3 2.42"}, "bader_charges_e": {"As2": -0.63, "Ga5": 0.68}, "gap_eV": {"r²SCAN+rVV10": 1.73, "HSE06-D3(BJ)": 2.11}, "band_edges_from_the_vacuum_eV": {"r²SCAN+rVV10": {"highest_filled": -5.48, "lowest_empty": -3.75}, "HSE06-D3(BJ)": {"highest_filled": -5.66, "lowest_empty": -3.54}}, "dipole_e_Å": -0.12}, {"state": "the arriving gas", "is": "a molecule of GeH₄", "lengths_Å": {"Ge73–H74": 1.52}, "stiff_vibrations_per_cm": [2165, 2175, 2176, 2176], "bonded_neighbours_Å": {"Ge73": "H74 1.52, H77 1.52, H76 1.52, H75 1.52", "H74": "Ge73 1.52"}, "bader_charges_e": {"Ge73": 1.32, "H74": -0.33}, "homo_lumo_gap_eV": {"r²SCAN+rVV10": 8.5, "HSE06-D3(BJ)": 8.66}}, {"state": "the path's start", "is": "a minimum", "energy_eV": -0.37, "lengths_Å": {"Ge73–Ga5": 3.35, "H74–As2": 3.49, "Ge73–H74": 1.56}, "stiff_vibrations_per_cm": [1964, 2164, 2184, 2194], "bonded_neighbours_Å": {"As2": "Ga4 2.41, Ga5 2.43, Ga14 2.46", "Ga5": "As17 2.42, As2 2.43, As3 2.43", "Ge73": "H77 1.52, H75 1.52, H76 1.52, H74 1.56", "H74": "Ge73 1.56"}, "bader_charges_e": {"As2": -0.64, "Ga5": 0.71, "Ge73": 1.33, "H74": -0.39, "sum over the atoms from the gas": 0.03}, "gap_eV": {"r²SCAN+rVV10": 1.76, "HSE06-D3(BJ)": 2.15}, "dipole_e_Å": 0.11}, {"state": "the saddle", "is": "a saddle", "energy_eV": 0.8, "lengths_Å": {"Ge73–Ga5": 2.62, "H74–As2": 1.88, "Ge73–H74": 1.96}, "angles_deg": {"H74–Ge73–Ga5": 41, "Ge73–H74–As2": 159}, "imaginary_wavenumber_per_cm": 704, "stiff_vibrations_per_cm": [1390, 2097, 2127, 2134], "bonded_neighbours_Å": {"As2": "H74 1.88, Ga4 2.42, Ga14 2.46, Ga5 2.73", "Ga5": "H74 1.71, As17 2.41, As3 2.41, As2 2.73, Ge73 2.62", "Ge73": "H77 1.53, H75 1.53, H76 1.53, H74 1.96, Ga5 2.62", "H74": "Ga5 1.71, As2 1.88, Ge73 1.96"}, "bader_charges_e": {"As2": -0.53, "Ga5": 0.68, "Ge73": 0.94, "H74": -0.21, "sum over the atoms from the gas": -0.19}, "gap_eV": {"r²SCAN+rVV10": 1.78, "HSE06-D3(BJ)": 2.16}, "dipole_e_Å": -0.08}, {"state": "the path's end", "is": "a minimum", "energy_eV": -0.05, "lengths_Å": {"Ge73–Ga5": 2.43, "H74–As2": 1.56, "Ge73–H74": 3.45}, "stiff_vibrations_per_cm": [1924, 2105, 2120, 2137], "bonded_neighbours_Å": {"As2": "H74 1.56, Ga4 2.42, Ga14 2.47, Ga5 3.02", "Ga5": "As3 2.42, As17 2.45, As2 3.02, Ge73 2.43", "Ge73": "H77 1.52, H75 1.53, H76 1.53, Ga5 2.43", "H74": "As2 1.56"}, "bader_charges_e": {"As2": -0.21, "Ga5": 0.63, "Ge73": 0.88, "H74": -0.3, "sum over the atoms from the gas": -0.39}, "gap_eV": {"r²SCAN+rVV10": 1.81, "HSE06-D3(BJ)": 2.2}, "dipole_e_Å": -0.14, "other_bonds_since_the_reactants": "As2–Ga5 parted"}]}, "structures": {"about": "Positions in Å of the reacting groups and the atoms that hold them, with the vacuum along +z. The slab is periodic in its plane, so two bonded atoms may be printed a cell apart. The minima and saddles are r²SCAN+rVV10's.", "the path's start": "As2 4.00 1.16 15.49; As3 7.99 1.15 15.49; Ga4 2.00 2.34 14.83; Ga5 5.99 2.42 14.90; Ga14 3.99 -0.04 13.34; As17 5.99 4.17 13.23; Ge73 6.47 3.98 17.83; H74 6.02 3.88 16.34; H75 5.95 5.32 18.33; H76 5.84 2.81 18.56; H77 7.98 3.90 17.84", "the saddle": "As2 3.93 1.07 15.48; As3 7.99 1.09 15.51; Ga4 1.95 2.30 14.83; Ga5 6.16 2.59 15.07; Ga14 4.01 -0.03 13.28; As17 5.97 4.16 13.25; Ge73 5.79 3.74 17.40; H74 4.82 2.59 16.14; H75 4.40 4.21 17.83; H76 6.29 2.70 18.40; H77 6.73 4.94 17.36", "the path's end": "As2 3.93 1.19 15.38; As3 7.98 1.15 15.51; Ga4 1.87 2.32 14.81; Ga5 6.37 2.96 15.36; Ga14 3.95 -0.11 13.28; As17 6.04 4.18 13.26; Ge73 5.59 3.86 17.48; H74 4.66 2.28 14.55; H75 4.06 3.97 17.48; H76 5.98 2.86 18.57; H77 6.18 5.22 17.83"}, "run_times": ["relaxations with the learned potential PET-MAD and D3(BJ) (72 atoms): 32 s on 8 vCPUs (AMD EPYC).", "search for the step's paths with the learned potential PET-MAD and D3(BJ) (77 atoms): 1,056 s on 16 vCPUs (AMD EPYC).", "r²SCAN+rVV10 relaxation in our DFT code, with the learned potential PET-MAD choosing the steps, 5 runs (72 to 77 atoms): 54 to 137 s each on 16 vCPUs (AMD EPYC, Intel Xeon).", "r²SCAN+rVV10 single point in our DFT code, with a search for lower electronic states, 8 runs (72 to 77 atoms): 107 to 522 s each on 16 vCPUs (AMD EPYC, Intel Xeon).", "r²SCAN+rVV10 relaxation of a molecule in our DFT code, with the learned potential PET-MAD choosing the steps (5 atoms): 18 s on 8 vCPUs (AMD EPYC).", "r²SCAN+rVV10 single point of a molecule in our DFT code, with a search for lower electronic states (5 atoms): 19 s on 8 vCPUs (AMD EPYC).", "r²SCAN+rVV10 search for saddles and their ends in our DFT code, with the learned potential PET-MAD choosing the steps (77 atoms): 855 s on 16 vCPUs (AMD EPYC).", "rev-vdW-DF2 single point of a molecule in our DFT code, with a search for lower electronic states (5 atoms): 11 s on 8 vCPUs (AMD EPYC).", "RPBE single point of a molecule in our DFT code, with a search for lower electronic states (5 atoms): 6 s on 8 vCPUs (AMD EPYC).", "HSE06-D3(BJ) single point of a molecule in our DFT code, with a search for lower electronic states (5 atoms): 16 s on 8 vCPUs (AMD EPYC).", "ωB97M-V single point of a molecule in our DFT code, with a search for lower electronic states (5 atoms): 36 s on 8 vCPUs (AMD EPYC).", "rev-vdW-DF2 single point in our DFT code, with a search for lower electronic states, 2 runs (72 to 77 atoms): 115 to 241 s each on 16 vCPUs (Intel Xeon).", "RPBE single point in our DFT code, with a search for lower electronic states, 2 runs (72 to 77 atoms): 56 to 189 s each on 16 vCPUs (AMD EPYC, Intel Xeon).", "HSE06-D3(BJ) single point in our DFT code, with a search for lower electronic states (72 atoms): 862 s on 16 vCPUs (Intel Xeon).", "ωB97M-V single point in our DFT code, with a search for lower electronic states (72 atoms): 2,926 s on 16 vCPUs (AMD EPYC).", "rev-vdW-DF2 single points on 3 structures in our DFT code, with a search for lower electronic states (77 atoms): 575 s on 16 vCPUs (Intel Xeon).", "RPBE single points on 3 structures in our DFT code, with a search for lower electronic states (77 atoms): 377 s on 16 vCPUs (Intel Xeon).", "HSE06-D3(BJ) single points on 3 structures in our DFT code, with a search for lower electronic states (77 atoms): 64 s on one H100.", "ωB97M-V single points on 3 structures in our DFT code, with a search for lower electronic states (77 atoms): 157 s on one H100.", "r²SCAN+rVV10 force constants by finite differences in our DFT code, 4 runs (72 to 77 atoms): 800 to 2,243 s each on 16 vCPUs (Intel Xeon).", "r²SCAN+rVV10 force constants by finite differences in our DFT code (5 atoms): 53 s on 8 vCPUs (AMD EPYC).", "search for the lowest product with the learned potential PET-MAD and D3(BJ) (77 atoms): 271 s on 16 vCPUs (AMD EPYC).", "HSE06-D3(BJ) single point in our DFT code, with a search for lower electronic states (77 atoms): 23 s on one H100.", "ωB97M-V single point in our DFT code, with a search for lower electronic states (77 atoms): 55 s on one H100."]}